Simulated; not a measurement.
{"formula": "Ce2O3", "space_group": "P-3m1", "property": "lattice thermal conductivity", "of": {"temperature_K": 600}, "method": {"name": "the phonons' Boltzmann equation with three-phonon, four-phonon and isotope scattering but none by spins, and wave-like tunnelling between branches, on forces from r²SCAN+U", "program": "The DFT code, phono3py 4.13 and FourPhonon 1.3, with our own scripts for the force constants", "known_error": "In our tests near 300 K, some in PBEsol, crystals that were too anharmonic for this method or had imaginary modes came out at 0.3 to 4 times the measured value."}, "notes": ["The forces are those of the antiferromagnetic state that was calculated, at 0 K. Heat that the spins carry is left out, and so is their scattering of phonons. That scattering would lower the lattice's part, above all where the spins are disordered. In our test at 300 K, MnF₂, MnO and MnTe, and NiO and Fe₂O₃ with a U, came out at 0.7 to 1.4 times their measured conductivities, but Cr₂O₃ at 3.4 times.", "Wavevectors q are in the reciprocal axes of the conventional cell.", "The remaining notes are on the crystal's structure and ground state.", "A real form can lie above another if it is made at high pressure or temperature. DFT can also misrank two forms, as r²SCAN puts rutile above anatase, and hcp Co above bcc.", "In our tests on UO₂, CeO₂ and CeF₃, the gap in r²SCAN+U was about 1 to 3 eV too narrow (against the measured gaps in Chen and Kaltsoyannis, J. Phys. Chem. C 126, 11426, 2022; Lukens et al., Chemical Science, 2023; and Itoh et al., Journal of Luminescence, 2009).", "r²SCAN+U can choose the wrong magnetic order, or give one to a crystal that really has none."], "caution": "Some of these results are doubtful; see the notes after them.", "values": {"conductivity_W_per_m_K": null}, "structure": {"cell": {"a": 3.877, "c": 6.091}, "sites": [["Ce", "2d", "1/3", "2/3", 0.2458], ["O", "1a", 0, 0, 0], ["O", "2d", "1/3", "2/3", 0.6457]], "relaxed_in": "r²SCAN+U (U = 1 eV on Ce)", "starting_structure": "a calculated one from the Materials Project"}, "ground_state": {"method": "r²SCAN+U", "program": "dft", "energy_above_hull_meV_per_atom": 24, "magnetic_order": "antiferromagnetic"}, "notes_on_the_results": {"notes": ["The conductivity isn't settled, since at 600 K the calculated widths of its phonons are on average 9.3% of their frequencies, and we trust this perturbation theory only up to 8%. The fitted force constants give no imaginary phonon.", "The solution itself came to 2.00 W/(m K), as a mean over directions. That and the figures below may be far off, and count as no values. In our tests, crystals that were too anharmonic mostly came out at 0.4 to 0.9 times their measured conductivities, but CuI at 4 times. The force constants were fitted to the forces in 114 randomly displaced supercells, with Born charges found by perturbation theory with PBEsol+U, on the crystal as relaxed in that, with a U of 4 eV on Ce.", "By direction, the solution came to 2.01 W/(m K) in the plane of a and b, and 1.98 along c.", "The heat capacity is 2.51 MJ/(m³ K). In displacements as large as classical thermal motion's, the cubic forces are 21% of the harmonic ones. The strongest bonds set that figure, which says little of a loosely held atom. Over all the modes, most of which carry little heat, the phonons' widths are on average 9.3% of their frequencies. Four-phonon collisions make 22% of the scattering of those that carry the heat.", "Half of the heat is carried by phonons below 70 cm⁻¹, and nine tenths below 315, in a spectrum that reaches 540. Half is carried by free paths of over 3.6 nm, in modes that hold 2.2% of the heat capacity. Half is carried by phonons that are faster than 2.9 km/s, and half by those that live longer than 1.4 ps. These medians follow whichever modes still carry the heat, so more scattering can raise them.", "By frequency, in steps of 50 cm⁻¹ from zero, the shares of the heat are 36, 26, 12, 5, 6, 2, 6 and 3%, with 3% above 400. By branch, counted from the lowest at each wavevector, the first 6 carry 18, 28, 18, 4, 8 and 4%, and the other 9 together 21%.", "These are the 8 modes with the largest shares of the heat on this mesh of 2,475 wavevectors, each with its number of equivalent wavevectors, its frequency, speed and lifetime, and their joint share: branch 1 at q = (0, 1/15, 1/11), ×6, 24 cm⁻¹, 3.2 km/s, 28 ps, 3.5%; branch 2 at q = (0, 1/15, 1/11), ×6, 28 cm⁻¹, 3.3 km/s, 25 ps, 3.4%; branch 3 at q = (1/15, 0, 0), ×6, 37 cm⁻¹, 5.7 km/s, 6.5 ps, 3.3%; branch 1 at q = (1/15, 0, 0), ×6, 17 cm⁻¹, 3.0 km/s, 17 ps, 2.4%; branch 3 at q = (1/15, 0, 1/11), ×6, 48 cm⁻¹, 5.8 km/s, 5.5 ps, 2.3%; branch 3 at q = (0, 0, 1/11), ×2, 22 cm⁻¹, 4.5 km/s, 24 ps, 1.9%; branch 2 at q = (1/15, 1/15, 1/11), ×12, 37 cm⁻¹, 3.4 km/s, 7.5 ps, 1.8%; branch 2 at q = (1/15, 0, 0), ×6, 19 cm⁻¹, 3.1 km/s, 11 ps, 1.7%. The modes nearest Γ also stand for the longer waves that the mesh misses, so their shares, and those of the lowest frequencies, depend on the mesh. The four-phonon rates are sampled at random, so the lifetime and share of a mode that is scattered mostly that way can be far off.", "It would be 24% higher without four-phonon scattering, the same with one isotope of each element, and the same by relaxation times, which treat every collision as resisting the flow. Tunnelling between modes gives 21% of it, or 0.42 W/(m K), which is left out of the shares of the heat above. Our own correction for the longest sound waves, which phono3py's mesh samples poorly, gives 7% of the conductivity. In grains of 100 nm, whose walls scatter every phonon, it is 1.79 W/(m K), or 90% as much. That includes 0.42 W/(m K) of tunnelling, which was calculated again with the walls' scattering added to the modes' widths. Of the heat in those grains, tunnelling aside, half is carried below 83 cm⁻¹ and nine tenths below 326, and the lowest three branches carry 58%. With tunnelling, the conductivity within such a grain is 1.82 W/(m K) along a, 1.82 along b and 1.74 along c. Tunnelling isn't calculated again for the mean values without four-phonon scattering and with one isotope of each element, but is held at 0.42 W/(m K).", "By the fitted force constants, the lowest optical mode at Γ is 101 cm⁻¹, moving the atoms mostly perpendicular to c, with 98% of its kinetic energy on Ce; and the lowest mode of the waves that double the cell, at A, is 60 cm⁻¹, moving the atoms mostly perpendicular to c, with 93% of its kinetic energy on Ce. A mode can be low because its atoms are heavy, so these shares needn't show which atom is held most loosely.", "At 600 K its phonons are strongly damped. Heat then also shifts their frequencies, which is left out, and can change the value by a third or more.", "A separate calculation of its harmonic spectrum, by frozen waves, found no imaginary mode at its own wavevectors.", "The remaining notes are on the crystal's structure and ground state.", "The crystal lies 24 meV per atom above another structure of this formula, one from the Materials Project in space group Ia-3."]}, "run_times": {"this_property": ["Drawing of randomly displaced supercells: 1 s on 4 vCPUs (AMD EPYC).", "r²SCAN+U single point, 112 runs (spin-polarised): from 2.0 min (20 atoms, 3×3×3 k-mesh) to 16 min (30 atoms, 48 k-points) on 16 vCPUs, summing to 10 h.", "r²SCAN+U single point, 6 runs (20 atoms, 20 k-points, spin-polarised): 6.5 to 12 min each on 4 vCPUs (AMD EPYC), summing to 59 min.", "r²SCAN+U single point, with its SCF unconverged, 7 runs (spin-polarised): from 2.4 min (25 atoms, 15 k-points) to 4.7 min (30 atoms, 18 k-points) on 16 vCPUs (AMD EPYC), summing to 22 min.", "r²SCAN+U single point, stopped by an error (25 atoms, 15 k-points, spin-polarised): 3.1 min on 16 vCPUs (AMD EPYC).", "PBEsol+U single point, 5 runs (5 atoms, spin-polarised): from 4 s (75 k-points, light settings) to 24 s (576 k-points) on 4 vCPUs (AMD EPYC), summing to 54 s.", "PBEsol+U search for the lowest filling of the orbitals, 2 runs (5 atoms, 36 k-points, spin-polarised, light settings): 4 to 10 s each on 4 vCPUs (AMD EPYC).", "PBEsol+U relaxation (5 atoms, 144 k-points, spin-polarised, 6 steps): 32 s on 4 vCPUs (AMD EPYC).", "PBEsol+U single point with band energies, 2 runs (5 atoms, 576 k-points, spin-polarised): 28 s (bands at 8 k-points) and 30 s (bands at 100 k-points) on 4 vCPUs (AMD EPYC).", "PBEsol+U DFPT permittivity and Born charges with their ground state (5 atoms, 240 k-points, spin-polarised): 88 s on 4 vCPUs (AMD EPYC).", "phono3py and FourPhonon, phonon Boltzmann transport with three-phonon scattering and randomly sampled four-phonon processes, after a fit of force constants to given forces (5 atoms, 2,475 three-phonon q-points): 2.6 min on 16 vCPUs (AMD EPYC).", "Together these used 174 vCPU-hours."]}}